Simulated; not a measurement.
{"formula": "Mg3TeO6", "space_group": "R-3", "property": "point defect", "of": {"defect": "interstitial Te"}, "method": {"name": "r²SCAN supercell at one k-point, searched from several starting structures in PBEsol, relaxed in VASP, given its energies by single points in our DFT code, corrected for its size, and set against HSE06's band edges", "program": "VASP 6.6.1 for the supercells' structures, with our DFT code for their energies, our DFT code for the band edges and the permittivity, and pydefect 0.10.1 for the correction", "known_error": "This sort of defect wasn't checked systematically, but donors' levels deeper than 0.1 eV were 0.4 eV from measured ones on average, and anion vacancies' 0.6 eV; formation energies were 0.5 eV off for Schottky and Frenkel pairs, nearly all in halides, and a like calculation of neutral oxygen vacancies was 0.8 eV off. All those tests but the oxygen vacancies' had VASP's energies for the supercells, and not our DFT code's. The cells weren't relaxed again in our DFT code, which would usually change the energies only slightly. A capture's relaxation and emission peak are more sensitive to that."}, "notes": ["Charges from +6 to +2 were calculated, in a supercell of 80 atoms whose images lie 10.3 Å apart. There, at one mean-value k-point, away from Γ, VASP relaxed 19 defect structures with PBEsol, and then, with r²SCAN, the best at each charge that the defect held. A relaxation stops, often at its first step in the second functional, once it is predicted to gain under 4 meV more in the first or 8 meV in the second, and that gain is counted. One that runs out of steps may have up to 50 meV left. The size correction (after Kumagai and Oba) uses a static permittivity of 7.6 to 9.2 by axis.", "The remaining notes are on the crystal's structure and ground state.", "The gap in r²SCAN is typically 20 to 30% too narrow, by our tests."], "caution": "Some of these results are doubtful; see the notes after them.", "structure": {"cell": {"a": 8.6, "c": 10.323}, "sites": [["Mg", "18f", 0.0404, 0.2654, 0.2111], ["Te", "3a", 0, 0, 0], ["Te", "3b", 0, 0, 0.5], ["O", "18f", 0.025, 0.1857, 0.8844], ["O", "18f", 0.0291, 0.2017, 0.4006]], "relaxed_in": "r²SCAN", "starting_structure": "a calculated one from the Materials Project"}, "values": {"host_band_gap_eV": 5.1, "stable_charges": [4, 3, 2, 1], "further_charges_may_be_stable": true, "transition_levels": [{"charges": "+4/+3", "above_valence_band_eV": 2.87, "below_conduction_band_eV": 2.23}, {"charges": "+3/+2", "above_valence_band_eV": 3.04, "below_conduction_band_eV": 2.05}, {"charges": "+2/+1", "above_valence_band_eV": null, "below_conduction_band_eV": null}], "formation_energy_with_fermi_level_at_valence_band_top_eV": {"+5": -3.1, "+4": -3.5, "+3": -0.63, "+2": 2.41, "+1": null}, "formation_energy_with_fermi_level_in_mid_gap_eV": 6.69, "growth_for_these_energies": {"favours_the_defect": "most", "chemical_potentials_from_elements_at_0_K_eV": {"Te": 0.0}, "in_equilibrium_with": ["elemental Te"]}, "opposite_growth": {"chemical_potentials_from_elements_at_0_K_eV": {"Te": -2.23}, "in_equilibrium_with": ["O₂ gas at 1000 K and 1 bar", "solid MgO from the Materials Project"], "adds_to_formation_energy_eV": 2.23}, "unpaired_electrons": {"+4": 0, "+3": 1, "+2": 0}, "capture_of_a_carrier": {"charge_before": 3, "captures": "hole", "zero_phonon_line_eV": 2.87, "relaxation_energy_eV": 1.61, "mean_phonon_energy_meV": 59, "huang_rhys_factor": 27.2, "classical_barrier_to_nonradiative_capture_eV": 0.25, "emission_peak_if_radiative_eV": 1.26, "emission_width_at_300_K_eV": 0.8}}, "ground_state": {"method": "r²SCAN", "program": "our DFT code", "energy_above_hull_meV_per_atom": 0, "magnetic_order": "none"}, "notes_on_the_results": {"notes": ["Aligned by the mean electrostatic potential, HSE06's valence-band top lies 0.86 eV below r²SCAN's, and its conduction-band bottom 0.29 eV above r²SCAN's, whose gap is 3.95 eV with the supercell's settings. These values leave out spin–orbit coupling, which hardly changes the ground state's gap. Unless it is said below, a deep level stays put while those edges move, so its depth changes by that edge's shift.", "The formation energies and levels are from single points in our DFT code with r²SCAN, at the same k-point, on the structures that VASP relaxed: the perfect cell's and the defect's at charges of +6, +5, +4, +3 and +2. The elements' energies are our DFT code's too, as the chemical potentials are. The structures, the spins, the orbitals that decide which states count, the band masses and the relaxation that follows a capture are VASP's. So are r²SCAN's own gap and band edges above, and the energy by which the perfect crystal traps a carrier, which therefore compares only roughly with the energies here.", "The level (+2/+1) isn't settled: at a charge of +1, no state was found that holds its electron, but with a calculated band mass of 0.45 free-electron masses that would be bound too tightly for a hydrogen-like model. It isn't known whether the defect can turn negative.", "At a charge of +4, it has 4 O at 1.93 to 2.10 Å, and one Mg atom has moved 2.3 Å away from it. At a charge of +3, with one unpaired electron and 86% of the atoms' spin on one Te and four O, it has 4 O at 1.86 to 2.09 Å, and one Mg atom has moved 2.2 Å away from it. At a charge of +2, it has 3 O at 1.93 Å, and one Mg atom has moved 1.8 Å away from it.", "At a charge of +3 the defect can capture a hole from the valence-band top, which frees 2.87 eV. The atoms then move, by 3.2 amu^½ Å in mass-weighted distance, and give 1.61 eV to phonons, so the emission peaks at 1.26 eV. Of that relaxation, 0.38 eV is the correction for the cell's size, mostly for the ions' polarisation beyond it. The motion and its forces are only those within the cell. By the forces that set off that motion, the phonons' mean energy is 59 meV, and so the Huang–Rhys factor is 27. That makes the band 0.73 eV wide at half its height in the cold, and 0.80 eV at 300 K. The two states' parabolas cross 0.25 eV up, which is the classical barrier to capture without light. Any error in HSE06's gap passes into these energies. Stiff modes rule the phonons' mean energy, so the Huang–Rhys factor is a lower bound. The hole is taken from its band's edge, though by this method it first traps itself in this crystal, by 0.80 eV, which would lower the zero-phonon line by as much. In our tests in GaN, this method's emission peaks were 0.15 to 0.9 eV too low.", "These further numbers aren't settled. With a calculated band mass of 0.45 free-electron masses, a hydrogen-like model would bind the electron at a charge of +1 by roughly 0.32 eV, though it doesn't hold for so tight an orbit.", "Whether a charge more negative than +1 is stable isn't known, since that turns on an energy that this method can't give.", "These numbers aren't settled, and are only for information. With the Fermi level at the valence-band top, the formation energy came out at 7.26 eV or less at a charge of +1 and 12.28 eV or less at 0. A bound isn't a run's energy, but that of the next charge with a weakly bound carrier added.", "O₂ is taken as no richer than at 1000 K and 1 bar, and all else is at 0 K. With the Fermi level near enough to the valence-band top its energy may be below zero, and if so it would form until it had pushed the Fermi level back.", "The size correction reaches 7.1 eV, so the energy at a charge of +5, +4 and +3 is less sure. The charge +3 is stable by only 0.09 eV, which is within this method's error, so it may not be stable at all. Each charge's spin was chosen at a k-point that splits degenerate levels, and in PBEsol unless another came close there, so a higher one may be the true one. Only its likeliest places were calculated, so a lower one may have been missed. At a charge of +4 and +3 it has pushed one Mg so far that it may have taken that atom's site, and left that atom as the interstitial. The two may then cost less apart. Only the nearest neighbours are listed, so longer bonds may be left out. HSE06 often makes so wide a gap too narrow, by a few tenths of an eV or, in the widest, by over 2 eV, so levels may lie further from one edge or both than is given, and one just inside the true gap may be missed. The edges' error also passes into the formation energies of charged states, and of those with a shallow or localised carrier.", "At one or more charges, the potentials at the distant atoms, on which the correction for the supercell's size is aligned, disagree among themselves. So that correction is unusually uncertain there, and the values that it's likeliest to spoil aren't given.", "The remaining notes are on the crystal's structure and ground state.", "Learned potentials relaxed some other structures of this formula and put them higher, and DFT didn't calculate them, so one may still be lower."]}, "run_times": {"this_property": ["Our DFT code, r²SCAN single point, 7 runs: from 5 s (20 atoms, 54 k-points) to 99 s (81 atoms, 1 k-point, spin-polarised, charged cell) on 4 vCPUs, summing to 6.1 min.", "Our DFT code, HSE06 single point with band energies (20 atoms, 3×3×3 k-mesh, bands at 2 k-points): 34 s on 16 vCPUs (AMD EPYC).", "Our DFT code, r²SCAN single point with band energies (20 atoms, 108 k-points, bands at 4 k-points): 10 s on 4 vCPUs (AMD EPYC).", "Our DFT code, r²SCAN DFPT Γ-point phonons, permittivity and Born charges with their ground state (20 atoms, 54 k-points, further k-points of its own for the field's response): 30 s on 16 vCPUs (AMD EPYC).", "pydefect, finite-size charge corrections, 28 runs: 2 to 3 s each on 4 vCPUs (AMD EPYC), summing to 70 s.", "Its runs, timed or not, include those on the perfect crystal, and any on an element, but not those behind its hull of competing phases."]}}